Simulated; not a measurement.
{"formula": "BN", "space_group": "P6_3mc", "property": "point defect", "of": {"defect": "Al on B's site"}, "method": {"name": "HSE06 supercell at one k-point, with the atoms held where r²SCAN left them after a search in PBEsol, and corrected for its size", "program": "VASP 6.6.1, with our DFT code for the band gap and the permittivities, and pydefect 0.10.1 for the correction"}, "notes": ["Charges from +2 to −2 were calculated, in a supercell of 128 atoms whose images lie 9.8 Å apart. There, at one mean-value k-point, away from Γ, VASP relaxed 15 defect structures with PBEsol, and then, with r²SCAN, the best at each charge that the defect held. A relaxation stops, often at its first step in the second functional, once it is predicted to gain under 4 meV more in the first or 8 meV in the second, and that gain is counted. One that runs out of steps may have up to 50 meV left. The size correction (after Kumagai and Oba) uses a static permittivity of 6.7 to 7.2 by axis.", "VASP then ran HSE06 on one of the defect's structures and on the perfect cell, with the atoms held. Those are the states that were stable in r²SCAN or might become so, and the hybrid hasn't tested any other charge. The valence-band top is the perfect cell's highest level, moved by r²SCAN's step from its k-point to the true top, and the gap of 6.5 eV is HSE06's by our DFT code.", "An electron that might trap itself beside it wasn't sought. Only the nearest neighbours are listed, so longer bonds may be left out.", "The remaining notes are on the crystal's structure and ground state.", "The gap in r²SCAN is typically 20 to 30% too narrow, by our tests."], "caution": "Some of these results are doubtful; see the notes after them.", "structure": {"cell": {"a": 2.544, "c": 4.208}, "sites": [["B", "2b", "1/3", "2/3", 0], ["N", "2b", "1/3", "2/3", 0.3746]], "relaxed_in": "r²SCAN", "starting_structure": "a calculated one from the Materials Project"}, "values": {"host_band_gap_eV": 6.53, "stable_charges": [0], "transition_levels": []}, "ground_state": {"method": "r²SCAN", "program": "our DFT code", "energy_above_hull_meV_per_atom": 78, "magnetic_order": "none"}, "notes_on_the_results": {"notes": ["The defect is neutral at every Fermi level, with no level found in the gap. No positive state was found to be stable in the gap. No negative state was found to be stable in the gap.", "Counting from the valence-band top, the study from r²SCAN's energies, in the same gap, has no level in the gap.", "At a charge of 0, it has 4 N at 1.74 Å, where B had 4 N at 1.56 Å.", "HSE06 often makes so wide a gap too narrow, by a few tenths of an eV or, in the widest, by over 2 eV, so levels may lie further from one edge or both than is given, and one just inside the true gap may be missed.", "The remaining notes are on the crystal's structure and ground state.", "The crystal lies 78 meV per atom above another structure of this formula, a measured one (COD 9008997) in space group P6_3/mmc, whose strongest bonds, judged by their lengths, form layers."], "on_the_method": {"known_error": "This sort of defect wasn't checked systematically, but donors' levels deeper than 0.1 eV were 0.3 eV from measured ones on average, and anion vacancies' 0.5 eV."}}, "run_times": {"this_property": ["Our DFT code, r²SCAN single point (4 atoms, 486 k-points): 4 s on 4 vCPUs (AMD EPYC).", "Our DFT code, HSE06 single point with band energies, 2 runs (4 atoms, 320 k-points, bands at 1 k-point): 5 to 6 s each on 16 vCPUs (AMD EPYC).", "Our DFT code, r²SCAN single point with band energies (4 atoms, 1,008 k-points, bands at 4 k-points): 5 s on 4 vCPUs (AMD EPYC).", "Our DFT code, r²SCAN DFPT Γ-point phonons, permittivity and Born charges with their ground state (4 atoms, 486 k-points, further k-points of its own for the field's response): 9 s on 4 vCPUs (AMD EPYC).", "pydefect, finite-size charge corrections, 13 runs: 2 to 3 s each on 4 vCPUs (AMD EPYC), summing to 28 s.", "Its runs, timed or not, include those on the perfect crystal, and the semilocal search for the defect's structures."]}}